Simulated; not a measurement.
{"subject": "Diffusion of Pd along the Σ7 (321)[-111] symmetric tilt boundary of Cu (fcc)", "series": ["Solutes and the host's own atoms diffusing along the Σ7 (321)[-111] symmetric tilt boundary of Cu (fcc), in which the moving element changes", "Diffusion of Pd along grain boundaries of Cu (fcc), in which the boundary changes", "Diffusion of Pd along the Σ7 (321)[-111] symmetric tilt boundary of metals, in which the host changes"], "method": "Plane-wave PAW r²SCAN, at a cutoff of 450 eV, with no spin–orbit coupling, zero-point energy, tunnelling or entropy. The periodic cell has 200 sites and one defect, 9.1 Å from its images. Its size is fixed, as are the atoms at its second boundary, 12.2 Å away. The perfect crystal's cell has 108 sites, and meshes that are about as dense. A learned potential proposed the defect's forms and the hops between them, some of several atoms at once, within about 4.5 Å of the boundary. An optimiser of ours then relaxed on r²SCAN's forces the forms that might be lowest, and the forms and saddles of the lowest routes, aiming at 0.03 eV/Å, on 4 k-points and with a Gaussian smearing of 0.25 eV. Those runs had no spin. Hops in which atoms pass from site to site in a ring round the cell were left out. Each relaxed hop was traced from end to end, in steps that move no atom by more than about 1 Å, so a short one may have no points but its ends and its top. No frequencies were calculated. Each energy is a single point on 26 k-points, with a search for lower electronic states, extrapolated from a smearing of 0.15 eV. There the program solves a few k-points and interpolates to the rest, and the search's trials take a coarser mesh. The other methods are such single points on r²SCAN's deciding structures, on 26 k-points, scaled to their own volume of Cu: PBEsol (360 eV, lengths × 0.9964) and RPBE (360 eV, lengths × 1.0269). Lengths, charges and moments are r²SCAN's. A route is a chain of hops that carries Pd on without end, at least partly along the named direction, and its migration barrier is its highest point over that defect's lowest form. A guest and its vacancy or extra atom travel together, within about half the cell's width, so routes on which they part are left out. Each activation energy counts from the lowest state in its own cell, so where the boundary binds the mover it can have a higher one than the crystal and still carry more. An activation energy adds the cost of forming that defect from the lowest state of Pd in the same cell, with the host's atoms taken from or given to the perfect crystal.", "known_errors": "In random cases without a gap, a second search, twice as hard and on another potential, changed the easiest direction's value by 0.03 eV on average (2% of the mean value), and by over 0.1 eV in 4 of 32, and the other direction's by 0.02 eV on average (1% of the mean value), and by over 0.1 eV in 3 of 32. In tests, mostly of metals' grain boundaries, a new search in a cell of about twice the area changed the easiest direction's value by 0.15 eV on average (8% of the mean value), and by over 0.1 eV in 7 of 12, and the other direction's by 0.13 eV on average (6% of the mean value), and by over 0.1 eV in 3 of 11. One ordered boundary or interface at 0 K isn't a real one, which is more disordered and has many routes.", "lab_check": "This sort missed its lab check, of activation energies in metals. Differences between guests in one metal were off by 0.41 eV, or 148% of their measured size. Differences between metals' self-diffusion were off by 0.50 eV, or 54% of their measured size. Most guests' measurements are of the triple product, which includes segregation, and were compared with the route's top over the guest in the perfect crystal. The median of three of our higher-energy boundaries stood for a polycrystal. Each was taken in its easiest direction, though a real polycrystal needs the harder ones too.", "clean_boundary": {"method": "r²SCAN", "crystal": "fcc", "sigma": 7, "disorientation_deg": 38.21, "energy_J_m2": 0.951, "excess_volume_A": 0.25, "work_of_separation_J_m2": 2.79, "roomiest_hole_radius_A": 1.97, "roomiest_hole_radius_in_the_bulk_A": 1.79, "repeat_in_coincidence_cells": 1, "found_by": "A search of 1,609 trials on interatomic potentials, ranked by the learned PET-MAD, varied the grains' slide, the boundary's number of atoms and its repeat, at the crystal's composition. r²SCAN relaxed the lowest candidates, and this is the lowest of those that ended soundly, or the simplest that ties with it."}, "in_the_perfect_crystal": [{"defect": "Pd on a site", "searched": {"PET-MAD": {"starts": 5, "forms": 1}, "r²SCAN": {"forms": 1}}, "forms": [{"form": "A", "Pd": {"neighbours_A": {"Cu": [2.57, 2.57, 2.57, 2.57, 2.57, 2.57, 2.57, 2.57, 2.57, 2.57, 2.57, 2.58]}, "next_atom_beyond_those_A": 3.57, "Voronoi_volume_A3": 12.0, "from_the_nearest_Cu_site_A": 0.0, "Bader_charge_e": -0.41}, "over_the_lowest_form_eV": {"r²SCAN": 0.0}}], "lowest_form_over_the_lowest_state_of_Pd_here_eV": {"r²SCAN": 0.0, "PBEsol": 0.0, "RPBE": 0.0}}, {"defect": "Pd in place of Cu, with one Cu vacancy", "searched": {"PET-MAD": {"starts": 20, "forms": 6, "paths": 8}, "r²SCAN": {"forms": 6, "paths": 2}}, "forms": [{"form": "A", "Pd": {"neighbours_A": {"Cu": [2.53, 2.53, 2.54, 2.54, 2.56, 2.57, 2.6, 2.6, 2.6, 2.6, 2.62]}, "next_atom_beyond_those_A": 3.48, "Voronoi_volume_A3": 13.0, "from_the_nearest_Cu_site_A": 0.09, "Bader_charge_e": -0.39}, "emptiest_Cu_site_before_it_was_emptied": {"neighbours_A": {"Cu": [2.53, 2.53, 2.53, 2.53, 2.53, 2.53, 2.53, 2.53, 2.53, 2.53, 2.53, 2.53]}, "next_atom_beyond_those_A": 3.58, "Voronoi_volume_A3": 11.4}, "nearest_atom_to_that_site_now_A": 2.44, "Pd_to_that_A": 2.44, "over_the_lowest_form_eV": {"r²SCAN": 0.0}}, {"form": "B", "Pd": {"neighbours_A": {"Cu": [2.57, 2.57, 2.57, 2.57, 2.57, 2.57, 2.57, 2.58, 2.58, 2.58, 2.58, 2.58]}, "next_atom_beyond_those_A": 3.57, "Voronoi_volume_A3": 12.1, "from_the_nearest_Cu_site_A": 0.01, "Bader_charge_e": -0.41}, "emptiest_Cu_site_before_it_was_emptied": {"neighbours_A": {"Cu": [2.53, 2.53, 2.53, 2.53, 2.53, 2.53, 2.53, 2.53, 2.53, 2.53, 2.53, 2.53]}, "next_atom_beyond_those_A": 3.58, "Voronoi_volume_A3": 11.4}, "nearest_atom_to_that_site_now_A": 2.48, "Pd_to_that_A": 6.68, "over_the_lowest_form_eV": {"r²SCAN": 0.02}}, {"form": "C", "Pd": {"neighbours_A": {"Cu": [2.56, 2.56, 2.56, 2.56, 2.57, 2.57, 2.57, 2.57, 2.57, 2.57, 2.57, 2.57]}, "next_atom_beyond_those_A": 3.57, "Voronoi_volume_A3": 12.0, "from_the_nearest_Cu_site_A": 0.01, "Bader_charge_e": -0.43}, "emptiest_Cu_site_before_it_was_emptied": {"neighbours_A": {"Cu": [2.53, 2.53, 2.53, 2.53, 2.53, 2.53, 2.53, 2.53, 2.53, 2.53, 2.53, 2.53]}, "next_atom_beyond_those_A": 3.58, "Voronoi_volume_A3": 11.4}, "nearest_atom_to_that_site_now_A": 2.5, "Pd_to_that_A": 3.57, "over_the_lowest_form_eV": {"r²SCAN": 0.04}}], "lowest_form_over_the_lowest_state_of_Pd_here_eV": {"r²SCAN": 1.12, "PBEsol": 1.23, "RPBE": 0.98}, "main_hops": [{"hop": 1, "between_forms": ["A", "A"], "atoms_that_move_A": [["Pd", 2.36]], "Pd_at_the_top": {"neighbours_A": {"Cu": [2.42, 2.42, 2.42, 2.42, 2.74, 2.74, 2.74, 2.74]}, "next_atom_beyond_those_A": 3.29, "Voronoi_volume_A3": 15.0, "Bader_charge_e": -0.29}, "top_over_its_two_ends_eV": {"r²SCAN": [0.95, 0.95]}, "top_over_the_lowest_form_eV": {"r²SCAN": 0.95}}], "lowest_route_in_any_direction": {"hops_in_a_repeat": 5, "repeat_A": 2.53, "highest_hop": 1, "migration_barrier_eV": {"r²SCAN": 0.95, "PBEsol": 0.98, "RPBE": 0.84}}}, {"defect": "Pd as an interstitial, or on a site beside an interstitial Cu atom", "not_calculated": "The learned potential put this defect's forms, and any routes that it found, over 1 eV above another's."}], "at_the_boundary": [{"defect": "Pd on a site", "searched": {"PET-MAD": {"starts": 35, "forms": 19}, "r²SCAN": {"forms": 2}}, "forms": [{"form": "A", "Pd": {"height_A": 0.72, "neighbours_A": {"Cu": [2.53, 2.61, 2.61, 2.61, 2.62, 2.63, 2.66, 2.69, 2.76, 2.82, 2.85, 2.88, 3.08]}, "next_atom_beyond_those_A": 3.34, "Voronoi_volume_A3": 13.8, "from_the_nearest_Cu_site_A": 0.1, "Bader_charge_e": -0.32}, "over_the_lowest_form_eV": {"r²SCAN": 0.0}}], "lowest_form_over_the_lowest_state_of_Pd_here_eV": {"r²SCAN": 0.0, "PBEsol": 0.0, "RPBE": 0.0}}, {"defect": "Pd in place of Cu, with one Cu vacancy", "searched": {"PET-MAD": {"starts": 292, "forms": 238, "paths": 207}, "r²SCAN": {"forms": 8, "paths": 5, "further_tops_looked_at": 1}}, "forms": [{"form": "A", "Pd": {"height_A": 0.58, "neighbours_A": {"Cu": [2.55, 2.56, 2.62, 2.7, 2.71, 2.73, 2.73, 2.74, 2.74, 2.86, 2.94, 2.96, 2.96, 3.14]}, "next_atom_beyond_those_A": 3.5, "Voronoi_volume_A3": 14.4, "from_the_nearest_Cu_site_A": 0.31, "Bader_charge_e": -0.31}, "emptiest_Cu_site_before_it_was_emptied": {"height_A": 0.41, "neighbours_A": {"Cu": [2.31, 2.35, 2.36, 2.4, 2.44, 2.45, 2.46, 2.48, 2.61, 2.81]}, "next_atom_beyond_those_A": 3.28, "Voronoi_volume_A3": 11.3}, "nearest_atom_to_that_site_now_A": 1.95, "Pd_to_that_A": 2.24, "over_the_lowest_form_eV": {"r²SCAN": 0.0}}, {"form": "B", "Pd": {"height_A": 0.69, "neighbours_A": {"Cu": [2.53, 2.6, 2.61, 2.62, 2.63, 2.65, 2.66, 2.69, 2.72, 2.81, 2.87, 2.9, 3.09]}, "next_atom_beyond_those_A": 3.29, "Voronoi_volume_A3": 13.8, "from_the_nearest_Cu_site_A": 0.14, "Bader_charge_e": -0.31}, "emptiest_Cu_site_before_it_was_emptied": {"height_A": 0.41, "neighbours_A": {"Cu": [2.31, 2.35, 2.36, 2.4, 2.44, 2.45, 2.46, 2.48, 2.61, 2.81]}, "next_atom_beyond_those_A": 3.28, "Voronoi_volume_A3": 11.3}, "nearest_atom_to_that_site_now_A": 1.96, "Pd_to_that_A": 4.29, "over_the_lowest_form_eV": {"r²SCAN": 0.09}}, {"form": "C", "Pd": {"height_A": 0.65, "neighbours_A": {"Cu": [2.4, 2.48, 2.5, 2.51, 2.54, 2.54, 2.55, 2.56, 2.74, 2.77]}, "next_atom_beyond_those_A": 3.34, "Voronoi_volume_A3": 12.9, "from_the_nearest_Cu_site_A": 0.03, "Bader_charge_e": -0.44}, "emptiest_Cu_site_before_it_was_emptied": {"height_A": 0.41, "neighbours_A": {"Cu": [2.31, 2.35, 2.36, 2.4, 2.44, 2.45, 2.46, 2.48, 2.61, 2.81]}, "next_atom_beyond_those_A": 3.28, "Voronoi_volume_A3": 11.3}, "nearest_atom_to_that_site_now_A": 1.98, "Pd_to_that_A": 2.6, "over_the_lowest_form_eV": {"r²SCAN": 0.49}}, {"form": "D", "Pd": {"height_A": 0.66, "neighbours_A": {"Cu": [2.47, 2.48, 2.52, 2.54, 2.65, 2.75, 2.8, 2.82, 2.91, 3.01, 3.02, 3.08]}, "next_atom_beyond_those_A": 3.23, "Voronoi_volume_A3": 14.8, "from_the_nearest_Cu_site_A": 0.66, "Bader_charge_e": -0.3}, "emptiest_Cu_site_before_it_was_emptied": {"height_A": 0.66, "neighbours_A": {"Cu": [2.36, 2.43, 2.44, 2.45, 2.45, 2.5, 2.51, 2.51, 2.61, 2.69, 2.82]}, "next_atom_beyond_those_A": 3.4, "Voronoi_volume_A3": 11.8}, "nearest_atom_to_that_site_now_A": 1.89, "Pd_to_that_A": 1.89, "over_the_lowest_form_eV": {"r²SCAN": 0.57}}], "lowest_form_over_the_lowest_state_of_Pd_here_eV": {"r²SCAN": 0.26, "PBEsol": 0.28, "RPBE": 0.23}, "main_hops": [{"hop": 1, "between_forms": ["one that isn't listed", "one that isn't listed"], "atoms_that_move_A": [["Cu", 2.52], ["Cu", 2.28]], "Cu_at_the_top": {"height_A": 0.47, "neighbours_A": {"Cu": [2.26, 2.31, 2.43, 2.5, 2.52, 2.6, 2.61, 2.65]}, "next_atom_beyond_those_A": 2.94, "Voronoi_volume_A3": 12.8, "Bader_charge_e": 0.03}, "top_over_the_lowest_form_eV": {"r²SCAN": 0.95}}, {"hop": 2, "between_forms": ["one that isn't listed", "D"], "atoms_that_move_A": [["Cu", 2.35], ["Cu", 2.34]], "Cu_at_the_top": {"height_A": 0.34, "neighbours_A": {"Cu": [2.32, 2.35, 2.37, 2.45, 2.47, 2.65, 2.71, 2.79]}, "next_atom_beyond_those_A": 3.11, "Voronoi_volume_A3": 13.5, "Bader_charge_e": 0.03}, "top_over_the_lowest_form_eV": {"r²SCAN": 1.0}}, {"hop": 3, "between_forms": ["C", "D"], "atoms_that_move_A": [["Cu", 2.39], ["Cu", 1.94], ["Pd", 1.91]], "Pd_at_the_top": {"height_A": 0.7, "neighbours_A": {"Cu": [2.43, 2.45, 2.46, 2.52, 2.53, 2.53, 2.56, 2.6, 2.72, 2.93]}, "next_atom_beyond_those_A": 3.22, "Voronoi_volume_A3": 13.1, "Bader_charge_e": -0.43}, "top_over_its_two_ends_eV": {"r²SCAN": [0.54, 0.45]}, "top_over_the_lowest_form_eV": {"r²SCAN": 1.02}}], "lowest_route_along_[-111]": {"hops_in_a_repeat": 5, "repeat_A": {"[-111]": 2.06, "[1-45]": 3.86}, "highest_hop": 3, "migration_barrier_eV": {"r²SCAN": 1.02, "PBEsol": 1.08, "RPBE": 0.87}}, "lowest_route_along_[1-45]": {"hops_in_a_repeat": 5, "repeat_A": {"[-111]": 2.06, "[1-45]": 3.86}, "highest_hop": 3, "migration_barrier_eV": {"r²SCAN": 1.02, "PBEsol": 1.08, "RPBE": 0.87}}}, {"defect": "Pd as an interstitial, or on a site beside an interstitial Cu atom", "searched": {"PET-MAD": {"starts": 248, "forms": 66, "paths": 318}, "r²SCAN": {"forms": 5, "paths": 3, "further_tops_looked_at": 1}}, "forms": [{"form": "A", "Pd": {"height_A": 0.66, "neighbours_A": {"Cu": [2.54, 2.6, 2.61, 2.61, 2.63, 2.64, 2.67, 2.7, 2.73, 2.88, 2.9, 2.93, 3.09]}, "next_atom_beyond_those_A": 3.26, "Voronoi_volume_A3": 13.9, "from_the_nearest_Cu_site_A": 0.15, "Bader_charge_e": -0.32}, "Cu_atom_farthest_off_a_site": {"height_A": 0.65, "neighbours_A": {"Cu": [2.2, 2.29, 2.31, 2.4, 2.44, 2.47, 2.47, 2.52, 2.59, 2.68]}, "next_atom_beyond_those_A": 3.13, "Voronoi_volume_A3": 10.8, "from_the_nearest_Cu_site_A": 1.5}, "Pd_to_that_A": 4.51, "host_atoms_well_off_their_sites": 1, "over_the_lowest_form_eV": {"r²SCAN": 0.0}}, {"form": "B", "Pd": {"height_A": 0.46, "neighbours_A": {"Cu": [2.53, 2.55, 2.57, 2.63, 2.67, 2.69, 2.7, 2.7, 2.72, 2.74, 2.75, 2.77, 2.77]}, "next_atom_beyond_those_A": 3.56, "Voronoi_volume_A3": 13.3, "from_the_nearest_Cu_site_A": 0.1, "Bader_charge_e": -0.35}, "Cu_atom_farthest_off_a_site": {"height_A": 0.65, "neighbours_A": {"Cu": [2.2, 2.29, 2.31, 2.4, 2.43, 2.46, 2.48, 2.55, 2.57], "Pd": [2.7]}, "next_atom_beyond_those_A": 3.14, "Voronoi_volume_A3": 10.9, "from_the_nearest_Cu_site_A": 1.5}, "Pd_to_that_A": 2.7, "host_atoms_well_off_their_sites": 1, "over_the_lowest_form_eV": {"r²SCAN": 0.06}}, {"form": "C", "Pd": {"height_A": 1.64, "neighbours_A": {"Cu": [2.46, 2.53, 2.54, 2.55, 2.57, 2.57, 2.59, 2.6, 2.61, 2.64, 2.65]}, "next_atom_beyond_those_A": 3.3, "Voronoi_volume_A3": 12.6, "from_the_nearest_Cu_site_A": 0.05, "Bader_charge_e": -0.39}, "Cu_atom_farthest_off_a_site": {"height_A": 0.63, "neighbours_A": {"Cu": [2.2, 2.3, 2.32, 2.39, 2.44, 2.45, 2.45, 2.54, 2.54, 2.75]}, "next_atom_beyond_those_A": 3.16, "Voronoi_volume_A3": 10.9, "from_the_nearest_Cu_site_A": 1.49}, "Pd_to_that_A": 3.3, "host_atoms_well_off_their_sites": 2, "over_the_lowest_form_eV": {"r²SCAN": 0.34}}, {"form": "D", "Pd": {"height_A": 1.45, "neighbours_A": {"Cu": [2.29, 2.44, 2.45, 2.46, 2.51, 2.55, 2.56, 2.69, 2.73, 2.73]}, "next_atom_beyond_those_A": 3.04, "Voronoi_volume_A3": 12.4, "from_the_nearest_Cu_site_A": 0.64, "Bader_charge_e": -0.39}, "Cu_atom_farthest_off_a_site": {"height_A": 0.79, "neighbours_A": {"Cu": [2.24, 2.26, 2.38, 2.41, 2.44, 2.48, 2.56, 2.59, 2.77], "Pd": [2.29]}, "next_atom_beyond_those_A": 3.04, "Voronoi_volume_A3": 10.7, "from_the_nearest_Cu_site_A": 1.66}, "Pd_to_that_A": 2.29, "host_atoms_well_off_their_sites": 1, "over_the_lowest_form_eV": {"r²SCAN": 0.63}}], "lowest_form_over_the_lowest_state_of_Pd_here_eV": {"r²SCAN": 0.47, "PBEsol": 0.5, "RPBE": 0.42}, "main_hops": [{"hop": 1, "between_forms": ["D", "one that isn't listed"], "atoms_that_move_A": [["Cu", 2.61], ["Pd", 2.49], ["Cu", 1.54], ["Cu", 1.5]], "Pd_at_the_top": {"height_A": 1.49, "neighbours_A": {"Cu": [2.37, 2.37, 2.48, 2.5, 2.57, 2.58, 2.59, 2.68, 2.72]}, "next_atom_beyond_those_A": 3.15, "Voronoi_volume_A3": 13.2, "Bader_charge_e": -0.37}, "top_over_the_lowest_form_eV": {"r²SCAN": 1.08}}, {"hop": 2, "between_forms": ["D", "C"], "atoms_that_move_A": [["Cu", 2.53], ["Pd", 2.41], ["Cu", 1.57], ["Cu", 1.48]], "Pd_at_the_top": {"height_A": 1.4, "neighbours_A": {"Cu": [2.33, 2.35, 2.44, 2.49, 2.56, 2.62, 2.69, 2.73, 2.89]}, "next_atom_beyond_those_A": 2.98, "Voronoi_volume_A3": 13.2, "Bader_charge_e": -0.35}, "top_over_its_two_ends_eV": {"r²SCAN": [0.48, 0.77]}, "top_over_the_lowest_form_eV": {"r²SCAN": 1.11}}, {"hop": 3, "between_forms": ["C", "one that isn't listed"], "atoms_that_move_A": [["Cu", 2.41], ["Cu", 2.33], ["Cu", 0.87], ["Cu", 0.86]], "Cu_at_the_top": {"height_A": 0.61, "neighbours_A": {"Cu": [2.26, 2.28, 2.29, 2.42, 2.54, 2.54, 2.62], "Pd": [2.6]}, "next_atom_beyond_those_A": 2.93, "Voronoi_volume_A3": 12.7, "Bader_charge_e": 0.03}, "top_over_the_lowest_form_eV": {"r²SCAN": 1.14}}], "lowest_route_along_[-111]": {"hops_in_a_repeat": 3, "repeat_A": {"[-111]": 2.06, "[1-45]": 3.86}, "highest_hop": 3, "migration_barrier_eV": {"r²SCAN": 1.14, "PBEsol": 1.19, "RPBE": 0.97}}, "lowest_route_along_[1-45]": {"hops_in_a_repeat": 3, "repeat_A": {"[-111]": 2.06, "[1-45]": 3.86}, "highest_hop": 3, "migration_barrier_eV": {"r²SCAN": 1.14, "PBEsol": 1.19, "RPBE": 0.97}}}], "result": {"in the perfect crystal": {"carried_in_r²SCAN_by": "Pd in place of Cu, with one Cu vacancy", "activation_energy_eV": {"r²SCAN": 2.07, "PBEsol": 2.2, "RPBE": 1.82}}, "along [-111]": {"carried_in_r²SCAN_by": "Pd in place of Cu, with one Cu vacancy", "activation_energy_eV": {"r²SCAN": 1.28, "PBEsol": 1.36, "RPBE": 1.1}}, "along [1-45]": {"carried_in_r²SCAN_by": "Pd in place of Cu, with one Cu vacancy", "activation_energy_eV": {"r²SCAN": 1.28, "PBEsol": 1.36, "RPBE": 1.1}}, "segregation_energy_eV_negative_if_bound": {"r²SCAN": -0.31, "PBEsol": -0.3, "RPBE": -0.22}, "easiest_top_over_the_lowest_state_in_the_perfect_crystal_eV": {"r²SCAN": 0.97, "PBEsol": 1.06, "RPBE": 0.88}, "easiest_direction_less_the_perfect_crystal_eV": {"r²SCAN": -0.79, "PBEsol": -0.84, "RPBE": -0.72}, "agreement": "The methods agree on the sign. In r²SCAN, PBEsol and RPBE the activation energy is lower along the boundary. They span 0.12 eV, or 14% of the largest.", "with_the_segregation_energy_counted": {"about": "That difference plus the segregation energy is the change in the activation energy of the flux of Pd, while it's dilute and in equilibrium with the perfect crystal. A strongly bound one soon fills its sites, and then gains less.", "easiest_direction_less_the_perfect_crystal_eV": {"r²SCAN": -1.1, "PBEsol": -1.15, "RPBE": -0.94}, "agreement": "The methods agree on the sign. In r²SCAN, PBEsol and RPBE that flux has a lower activation energy along the boundary. They span 0.21 eV, or 18% of the largest."}, "log10_rates": {"about": "The common logarithm of (kT/h) exp(−E/kT), per second, with that activation energy as E. The prefactor is assumed, and entropies and correlation are left out, so it may be off by a few powers of ten.", "at_100_C": {"easiest direction": {"r²SCAN": -4.4, "PBEsol": -5.5, "RPBE": -2.0, "spread": 3.5}, "perfect crystal": {"r²SCAN": -15.1, "PBEsol": -16.8, "RPBE": -11.7, "spread": 5.1}}, "at_400_C": {"easiest direction": {"r²SCAN": 3.6, "PBEsol": 3.0, "RPBE": 4.9, "spread": 1.9}, "perfect crystal": {"r²SCAN": -2.4, "PBEsol": -3.3, "RPBE": -0.5, "spread": 2.8}}}}, "structures": {"of": "Pd in place of Cu, with one Cu vacancy, at the boundary, relaxed in r²SCAN", "cell_A": [[8.2576, -3.8621, 0.0], [8.2576, 7.7243, 0.0], [0.0, 0.0, 24.3917]], "boundary_at_z_A": 12.2, "symbols": "Cu Cu Cu Cu Cu Cu Cu Cu Cu Cu Cu Cu Cu Cu Cu Cu Cu Cu Cu Cu Cu Cu Cu Cu Cu Cu Cu Cu Cu Cu Cu Cu Cu Cu Cu Cu Cu Cu Cu Cu Cu Cu Cu Cu Cu Cu Cu Cu Cu Cu Cu Cu Cu Cu Cu Cu Cu Cu Cu Cu Cu Cu Cu Cu Cu Cu Cu Cu Cu Cu Cu Cu Cu Cu Cu Cu Cu Cu Cu Cu Cu Cu Cu Cu Cu Cu Cu Cu Cu Cu Cu Cu Cu Cu Cu Cu Cu Cu Cu Cu Cu Cu Cu Cu Cu Cu Cu Cu Cu Cu Cu Cu Cu Cu Cu Cu Cu Cu Cu Cu Cu Cu Cu Cu Cu Cu Cu Cu Cu Cu Cu Cu Cu Cu Cu Cu Cu Cu Cu Cu Cu Cu Cu Cu Cu Cu Cu Cu Cu Cu Cu Cu Cu Cu Cu Cu Cu Cu Cu Cu Cu Cu Cu Cu Cu Cu Cu Cu Cu Cu Cu Cu Cu Cu Cu Cu Cu Cu Cu Cu Cu Cu Cu Cu Cu Cu Cu Cu Cu Cu Cu Cu Cu Cu Cu Cu Cu Cu Pd", "lowest_form_A": [[3.16, 2.96, 0.66], [1.23, 4.42, 1.05], [1.23, 1.7, 1.67], [-0.83, 3.09, 1.84], [2.9, 2.94, 22.71], [2.79, 5.34, 23.58], [-1.18, 4.05, 23.87], [0.8, 2.63, 23.99], [9.36, 2.96, 0.66], [7.43, 4.42, 1.05], [7.43, 1.7, 1.67], [5.36, 3.09, 1.84], [9.1, 2.94, 22.71], [8.98, 5.34, 23.58], [5.01, 4.05, 23.87], [6.99, 2.63, 23.99], [7.29, 6.82, 0.66], [5.36, 8.28, 1.05], [5.36, 5.57, 1.67], [3.3, 6.95, 1.84], [7.03, 6.8, 22.71], [6.92, 9.2, 23.58], [2.94, 7.92, 23.87], [4.93, 6.49, 23.99], [13.49, 6.82, 0.66], [11.56, 8.28, 1.05], [11.56, 5.57, 1.67], [9.49, 6.95, 1.84], [13.23, 6.8, 22.71], [13.11, 9.2, 23.58], [9.14, 7.92, 23.87], [11.12, 6.49, 23.99], [3.29, 4.54, 2.5], [1.25, 5.94, 3.02], [1.21, 3.45, 3.43], [-0.84, 4.78, 3.97], [-0.84, 2.34, 4.4], [3.27, 3.72, 4.89], [1.21, 5.09, 5.4], [1.2, 2.62, 5.84], [-0.85, 3.98, 6.36], [3.26, 5.37, 6.82], [1.19, 6.75, 7.33], [1.2, 4.27, 7.83], [1.18, 1.8, 8.22], [-0.85, 3.15, 8.78], [3.22, 4.57, 9.27], [1.21, 5.94, 9.78], [1.2, 3.45, 10.29], [-0.86, 4.81, 10.57], [-0.79, 2.41, 11.41], [3.21, 3.66, 11.71], [-1.13, 4.75, 12.87], [0.95, 3.46, 12.95], [0.97, 5.93, 13.53], [2.97, 4.61, 14.07], [-1.19, 3.16, 14.65], [0.83, 1.82, 15.16], [0.89, 4.29, 15.48], [2.92, 2.94, 16.14], [2.91, 5.39, 16.57], [-1.19, 4.0, 17.04], [0.85, 2.64, 17.53], [0.86, 5.12, 17.96], [2.91, 3.75, 18.51], [-1.21, 2.36, 18.98], [0.85, 0.97, 19.44], [0.84, 3.47, 19.93], [0.85, 5.96, 20.36], [2.9, 4.59, 20.91], [-1.2, 3.16, 21.43], [0.83, 1.77, 21.78], [0.84, 4.36, 22.32], [9.49, 4.54, 2.51], [7.44, 5.95, 3.01], [7.4, 3.45, 3.42], [5.35, 4.78, 3.95], [5.36, 2.33, 4.39], [9.46, 3.71, 4.92], [7.4, 5.1, 5.37], [7.4, 2.61, 5.84], [5.33, 3.98, 6.32], [9.44, 5.37, 6.82], [7.38, 6.77, 7.27], [7.38, 4.26, 7.76], [7.4, 1.78, 8.24], [5.32, 3.15, 8.72], [9.4, 4.56, 9.26], [7.37, 5.98, 9.59], [7.36, 3.38, 10.14], [5.28, 4.77, 10.53], [5.44, 2.39, 11.44], [9.32, 3.75, 11.67], [7.37, 5.15, 11.77], [5.13, 4.74, 12.88], [7.1, 3.3, 13.21], [7.06, 6.01, 13.88], [9.1, 4.59, 14.05], [5.01, 3.16, 14.7], [7.07, 1.77, 15.15], [7.06, 4.26, 15.61], [9.12, 2.91, 16.02], [9.09, 5.38, 16.55], [4.99, 4.0, 17.09], [7.05, 2.63, 17.53], [7.04, 5.12, 18.01], [9.1, 3.74, 18.46], [4.98, 2.36, 18.99], [7.04, 0.96, 19.43], [7.04, 3.47, 19.93], [7.04, 5.96, 20.38], [9.09, 4.58, 20.89], [4.99, 3.16, 21.44], [7.02, 1.77, 21.78], [7.04, 4.36, 22.32], [7.43, 8.41, 2.51], [5.38, 9.81, 3.02], [5.34, 7.31, 3.42], [3.28, 8.64, 3.96], [3.29, 6.19, 4.39], [7.4, 7.59, 4.9], [5.34, 8.96, 5.39], [5.33, 6.47, 5.82], [3.26, 7.83, 6.34], [7.39, 9.24, 6.83], [5.33, 10.63, 7.29], [5.31, 8.11, 7.78], [5.3, 5.64, 8.2], [3.23, 6.99, 8.76], [7.34, 8.43, 9.27], [5.32, 9.83, 9.6], [5.27, 7.21, 10.18], [3.22, 8.67, 10.52], [7.34, 7.57, 11.69], [5.33, 8.98, 11.78], [3.01, 8.64, 12.86], [5.02, 7.18, 13.25], [4.97, 9.88, 13.87], [7.03, 8.48, 14.06], [2.92, 7.01, 14.63], [4.98, 5.64, 15.21], [4.98, 8.13, 15.62], [7.04, 6.8, 16.15], [7.04, 9.26, 16.56], [2.9, 7.85, 17.05], [4.97, 6.49, 17.57], [4.97, 8.98, 18.0], [7.04, 7.62, 18.51], [2.91, 6.22, 18.99], [4.97, 4.82, 19.46], [4.97, 7.33, 19.95], [4.97, 9.82, 20.38], [7.03, 8.45, 20.9], [2.92, 7.02, 21.44], [4.95, 5.63, 21.79], [4.97, 8.22, 22.32], [13.62, 8.4, 2.51], [11.57, 9.81, 3.01], [11.53, 7.31, 3.42], [9.48, 8.65, 3.96], [9.48, 6.2, 4.39], [13.6, 7.58, 4.91], [11.54, 8.96, 5.38], [11.53, 6.47, 5.83], [9.46, 7.85, 6.34], [13.59, 9.23, 6.82], [11.52, 10.64, 7.27], [11.52, 8.13, 7.77], [11.5, 5.63, 8.19], [9.44, 7.02, 8.73], [13.56, 8.45, 9.28], [11.51, 9.85, 9.61], [11.5, 7.24, 10.13], [9.42, 8.69, 10.52], [9.54, 6.29, 11.41], [13.52, 7.55, 11.68], [11.54, 8.96, 11.78], [9.2, 8.69, 12.86], [11.16, 7.18, 13.24], [11.16, 9.9, 13.86], [13.21, 8.49, 14.05], [9.11, 7.05, 14.68], [11.14, 5.64, 15.2], [11.18, 8.14, 15.61], [13.24, 6.8, 16.14], [13.24, 9.25, 16.57], [9.11, 7.88, 17.06], [11.16, 6.49, 17.55], [11.18, 8.98, 18.0], [13.24, 7.61, 18.5], [9.11, 6.22, 18.98], [11.16, 4.82, 19.44], [11.16, 7.33, 19.94], [11.17, 9.82, 20.38], [13.23, 8.45, 20.9], [9.12, 7.02, 21.44], [11.14, 5.63, 21.79], [11.16, 8.22, 22.32], [3.21, 6.2, 11.62]], "top_of_the_easiest_route_A": [[3.16, 2.96, 0.66], [1.23, 4.42, 1.05], [1.23, 1.7, 1.67], [-0.83, 3.09, 1.84], [2.9, 2.94, 22.71], [2.79, 5.34, 23.58], [-1.18, 4.05, 23.87], [0.8, 2.63, 23.99], [9.36, 2.96, 0.66], [7.43, 4.42, 1.05], [7.43, 1.7, 1.67], [5.36, 3.09, 1.84], [9.1, 2.94, 22.71], [8.98, 5.34, 23.58], [5.01, 4.05, 23.87], [6.99, 2.63, 23.99], [7.29, 6.82, 0.66], [5.36, 8.28, 1.05], [5.36, 5.57, 1.67], [3.3, 6.95, 1.84], [7.03, 6.8, 22.71], [6.92, 9.2, 23.58], [2.94, 7.92, 23.87], [4.93, 6.49, 23.99], [13.49, 6.82, 0.66], [11.56, 8.28, 1.05], [11.56, 5.57, 1.67], [9.49, 6.95, 1.84], [13.23, 6.8, 22.71], [13.11, 9.2, 23.58], [9.14, 7.92, 23.87], [11.12, 6.49, 23.99], [3.3, 4.54, 2.5], [1.26, 5.94, 3.01], [1.23, 3.44, 3.42], [-0.82, 4.77, 3.95], [-0.8, 2.32, 4.39], [3.31, 3.71, 4.89], [1.25, 5.08, 5.39], [1.25, 2.6, 5.84], [-0.8, 3.96, 6.33], [3.32, 5.35, 6.81], [1.25, 6.73, 7.3], [1.27, 4.24, 7.81], [1.25, 1.78, 8.22], [-0.79, 3.12, 8.74], [3.32, 4.55, 9.26], [1.3, 5.92, 9.71], [1.26, 3.43, 10.28], [-0.8, 4.79, 10.49], [-0.75, 2.34, 11.3], [3.26, 3.72, 11.71], [1.28, 5.31, 12.11], [0.85, 3.22, 13.08], [2.9, 4.63, 14.01], [-1.26, 3.17, 14.76], [0.77, 1.86, 15.2], [0.81, 4.39, 15.42], [2.83, 3.0, 16.14], [2.83, 5.44, 16.52], [-1.26, 4.02, 17.09], [0.78, 2.68, 17.54], [0.81, 5.15, 17.94], [2.86, 3.78, 18.5], [-1.27, 2.37, 18.99], [0.8, 0.98, 19.47], [0.81, 3.49, 19.93], [0.82, 5.97, 20.36], [2.88, 4.6, 20.9], [-1.23, 3.17, 21.43], [0.8, 1.78, 21.79], [0.83, 4.36, 22.32], [9.5, 4.54, 2.51], [7.46, 5.94, 3.01], [7.42, 3.44, 3.42], [5.37, 4.78, 3.95], [5.39, 2.33, 4.38], [9.5, 3.71, 4.9], [7.44, 5.08, 5.37], [7.44, 2.6, 5.82], [5.38, 3.96, 6.32], [9.5, 5.36, 6.79], [7.44, 6.74, 7.3], [7.45, 4.24, 7.75], [7.46, 1.75, 8.19], [5.4, 3.13, 8.73], [9.51, 4.55, 9.2], [7.48, 5.89, 9.69], [7.48, 3.35, 10.11], [5.39, 4.78, 10.56], [5.46, 2.38, 11.31], [9.58, 3.77, 11.58], [7.47, 4.87, 11.94], [5.21, 4.63, 12.91], [8.14, 3.03, 13.54], [7.03, 6.07, 13.88], [9.25, 5.04, 13.8], [4.92, 3.15, 14.74], [6.92, 1.8, 15.26], [7.0, 4.29, 15.54], [9.02, 2.96, 16.0], [9.04, 5.41, 16.53], [4.93, 4.03, 17.08], [6.99, 2.67, 17.55], [6.99, 5.13, 18.0], [9.06, 3.76, 18.45], [4.94, 2.38, 19.0], [7.0, 0.98, 19.44], [7.01, 3.49, 19.94], [7.01, 5.97, 20.38], [9.07, 4.59, 20.89], [4.97, 3.17, 21.44], [7.01, 1.78, 21.78], [7.02, 4.36, 22.32], [7.44, 8.4, 2.51], [5.39, 9.8, 3.01], [5.36, 7.31, 3.42], [3.31, 8.64, 3.95], [3.32, 6.18, 4.38], [7.44, 7.57, 4.91], [5.38, 8.95, 5.37], [5.38, 6.46, 5.82], [3.31, 7.82, 6.32], [7.44, 9.21, 6.82], [5.39, 10.62, 7.27], [5.38, 8.11, 7.76], [5.39, 5.61, 8.2], [3.32, 6.98, 8.71], [7.42, 8.38, 9.26], [5.4, 9.81, 9.6], [5.38, 7.21, 10.12], [3.35, 8.67, 10.47], [3.42, 6.24, 11.34], [7.36, 7.42, 11.69], [5.44, 8.91, 11.8], [3.17, 8.65, 12.81], [4.95, 7.06, 13.18], [4.96, 9.92, 13.85], [6.98, 8.52, 14.02], [2.73, 7.02, 14.54], [4.89, 5.64, 15.18], [4.9, 8.12, 15.55], [6.96, 6.82, 16.16], [6.96, 9.25, 16.58], [2.84, 7.86, 17.02], [4.91, 6.51, 17.55], [4.91, 8.97, 17.99], [6.98, 7.62, 18.52], [2.87, 6.23, 18.97], [4.94, 4.84, 19.45], [4.93, 7.34, 19.95], [4.94, 9.82, 20.38], [7.0, 8.46, 20.92], [2.9, 7.03, 21.44], [4.93, 5.63, 21.8], [4.95, 8.23, 22.33], [13.63, 8.4, 2.5], [11.58, 9.8, 3.01], [11.55, 7.31, 3.42], [9.51, 8.64, 3.96], [9.51, 6.19, 4.38], [13.63, 7.58, 4.9], [11.58, 8.95, 5.37], [11.57, 6.47, 5.81], [9.51, 7.83, 6.34], [13.64, 9.22, 6.81], [11.58, 10.62, 7.27], [11.57, 8.12, 7.76], [11.57, 5.64, 8.17], [9.5, 6.99, 8.73], [13.62, 8.42, 9.24], [11.58, 9.83, 9.62], [11.54, 7.25, 10.12], [9.49, 8.67, 10.53], [9.58, 6.25, 11.35], [13.5, 7.49, 11.64], [11.58, 8.97, 11.82], [9.17, 8.57, 12.85], [11.09, 7.15, 13.26], [11.11, 9.88, 13.88], [13.12, 8.48, 14.1], [9.03, 7.18, 14.8], [11.14, 5.67, 15.21], [11.12, 8.17, 15.65], [13.18, 6.81, 16.16], [13.15, 9.27, 16.62], [9.04, 7.91, 17.12], [11.1, 6.51, 17.56], [11.11, 9.01, 18.02], [13.18, 7.62, 18.52], [9.06, 6.23, 18.99], [11.12, 4.83, 19.44], [11.12, 7.34, 19.95], [11.14, 9.84, 20.38], [13.2, 8.46, 20.91], [9.1, 7.03, 21.44], [11.12, 5.63, 21.79], [11.15, 8.23, 22.32], [-1.15, 4.77, 12.89]]}, "run_times": ["search for forms and paths on the learned potential PET-MAD, 15 runs (107 to 201 atoms): 3 to 4,101 s each on 8 vCPUs (AMD EPYC, AMD EPYC 9755, Intel Xeon).", "search for forms and paths on the learned potential PET-MAD, 2 runs (199 to 201 atoms): 4,130 to 7,996 s each on 16 vCPUs (AMD EPYC 9755).", "force constants on the learned potential PET-MAD, from which DFT's optimiser starts, 12 runs (199 to 201 atoms): 92 to 344 s each on 8 vCPUs (AMD EPYC 9755).", "r²SCAN relaxations of forms, paths and saddles in the DFT code, 14 runs (199 to 201 atoms): 13 to 68 s each on one H100.", "r²SCAN single point, with a search for lower electronic states, in the DFT code, 21 runs (107 to 201 atoms): 32 to 85 s each on one H100.", "PBEsol stresses of the perfect crystal, for its lattice, in the DFT code (1 atoms): 4 s on 16 vCPUs (AMD EPYC).", "PBEsol single point, with a search for lower electronic states, in the DFT code, 8 runs (199 to 201 atoms): 31 to 34 s each on one H100.", "RPBE stresses of the perfect crystal, for its lattice, in the DFT code (1 atoms): 5 s on 16 vCPUs (AMD EPYC).", "RPBE single point, with a search for lower electronic states, in the DFT code, 7 runs (199 to 201 atoms): 33 to 47 s each on one H100.", "RPBE single point, with a search for lower electronic states, in the DFT code (200 atoms): 35 s on one H200.", "r²SCAN relaxations of forms, paths and saddles in the DFT code, 8 runs (107 to 108 atoms): 165 to 440 s each on 8 vCPUs (AMD EPYC, AMD EPYC 9755).", "PBEsol single point, with a search for lower electronic states, in the DFT code, 5 runs (107 to 108 atoms): 311 to 649 s each on 8 vCPUs (AMD EPYC, AMD EPYC 9755).", "RPBE single point, with a search for lower electronic states, in the DFT code, 5 runs (107 to 108 atoms): 339 to 712 s each on 8 vCPUs (AMD EPYC, AMD EPYC 9755).", "r²SCAN single point, with a search for lower electronic states, in the DFT code (108 atoms): 371 s on 16 vCPUs (AMD EPYC)."]}